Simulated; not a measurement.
{"property": "how strain changes a point defect's energies", "host": "B2 RuAl", "formula": "RuAl", "defect": "Ta on a site of Al", "symbol": "Ta_Al", "method": "Plane-wave PAW DFT, in a supercell of 128 sites with 6×6×6 k-points, Methfessel–Paxton smearing of 0.2 eV and the defect's own symmetry, at 0 K and without vibrations, dispersion or spin–orbit coupling. It started on that site and was rattled and relaxed, and no other site was searched. PBEsol relaxed the atoms to 0.005 eV/Å without strain, and to 0.01 at each strain of the series. r²SCAN and RPBE each moved the atoms again, without strain. Each method has its own lattice and elastic constants, and its cutoff's middle is 390 eV in PBEsol, 450 eV in r²SCAN and 390 eV in RPBE. Each relaxed cell was searched for lower electronic states of that symmetry. A strained one starts from the unstrained structure and magnetic order, so another form may come lower under strain. Dipoles come from the stress less the perfect supercell's, averaged over the defect's own symmetry.", "known_error": "On about 4×4×4 k-points the main method (PBEsol, or RPBE in Fe, Co and Ni) missed 63 measured volumes of solutes and vacancies in elemental metals by just over 25% of their mean size on average, with every clear sign right, which narrowly fails a mark that was set beforehand. It was worst in iron and for both vacancies that were checked, whose contractions came out about twice the measured ones. No compound was checked. The series' departures from straight lines depend on the k-mesh, and are unsure.", "definitions": "Strain and stress are positive in tension. The conventional cell's a lies along x and its b in the plane of x and y, and tensors are listed as xx, yy, zz, yz, xz and xy. The elastic dipole is minus the formation energy's slope in the strain, with the atoms' chemical potentials fixed. The relaxation volume is that energy's slope in the pressure, where 1 Å³ is 6.24 meV/GPa. It's the crystal's change of volume at a fixed number of sites. An atom's listed neighbours are only its nearest, and may leave out bonds that are over about a tenth longer. Under biaxial strain the crystal is a film on the named plane with a free face, and under uniaxial stress a bar along the named direction with free sides, both by linear elasticity.", "notes": [], "host_crystal": {"space_group": "Pm-3m", "a_b_c_Å": {"PBEsol": [2.976, 2.976, 2.976], "r²SCAN": [2.983, 2.983, 2.983], "RPBE": [3.021, 3.021, 3.021]}, "volume_per_atom_Å3": {"PBEsol": 13.18, "r²SCAN": 13.27, "RPBE": 13.79}, "bulk_modulus_GPa": {"PBEsol": 219, "r²SCAN": 221, "RPBE": 194}, "elastic_constants_in_PBEsol_GPa": {"C11": 337, "C12": 160, "C44": 136}}, "structure_in_PBEsol": {"point_group_within_0.04_Å": "m-3m", "in_words": "One Ta has 8 Ru at 2.62 Å, and lies on a site of Al, which in the perfect crystal has 8 neighbours at a mean 2.58 Å.", "nearest_atoms_Å": ["Ta 0.00 0.00 0.00", "Ru -1.51 -1.51 -1.51", "Ru -1.51 -1.51 1.51", "Ru 1.51 -1.51 -1.51", "Ru 1.51 -1.51 1.51", "Ru -1.51 1.51 -1.51", "Ru 1.51 1.51 -1.51", "Ru -1.51 1.51 1.51", "Ru 1.51 1.51 1.51"]}, "Bader_charges_and_volumes_in_PBEsol": "Ta +1.27 e and 12.3 Å³; the perfect host's Al +1.95 e and 5.3 Å³; the perfect host's Ru -1.95 e and 21.1 Å³", "elastic_dipole_eV": {"PBEsol": [6.7, 6.7, 6.7, 0.0, 0.0, 0.0], "r²SCAN": [7.2, 7.2, 7.2, 0.0, 0.0, 0.0], "RPBE": [6.2, 6.2, 6.2, 0.0, 0.0, 0.0]}, "relaxation_volume_Å3": {"PBEsol": 4.9, "r²SCAN": 5.2, "RPBE": 5.1}, "slopes_of_the_formation_energy": {"meV_per_%_of_biaxial_strain": {"(0 0 1)": {"PBEsol": -70, "r²SCAN": -77, "RPBE": -66}}, "meV_per_%_of_strain_under_uniaxial_stress": {"[1 0 0]": {"PBEsol": -24, "r²SCAN": -26, "RPBE": -22}}}, "agreement_of_the_methods": "Each of the defect's volumes and slopes has 3 methods. Of the 3 that aren't close to zero, they agree on every sign, and their range is a median 15% of the largest size.", "series_in_PBEsol": {"hydrostatic_pressure": {"volume_change_%": [-1.5, 0.0, 1.5], "pressure_GPa": [3.41, 0.0, -3.17], "defect": {"change_in_formation_energy_meV": [104, 0, -96], "mean_distance_from_Ta_to_its_8_nearest_Ru_Å": [2.607, 2.618, 2.63]}}, "biaxial_strain_on_(0 0 1)": {"strain_%": [-2.0, -1.0, 0.0, 1.0, 2.0], "stress_GPa": [-7.35, -3.56, 0.0, 3.35, 6.53], "volume_change_per_unit_strain": 1.05, "defect": {"change_in_formation_energy_meV": [170, 77, 0, -62, -108], "mean_distance_from_Ta_to_its_8_nearest_Ru_Å": [2.603, 2.611, 2.618, 2.626, 2.635]}}, "uniaxial_stress_along_[1 0 0]": {"strain_%": [-1.0, 0.0, 1.0], "stress_GPa": [-2.4, 0.0, 2.28], "volume_change_per_unit_strain": 0.36, "defect": {"change_in_formation_energy_meV": [27, 0, -21], "mean_distance_from_Ta_to_its_8_nearest_Ru_Å": [2.616, 2.618, 2.621]}}}, "run_times": ["PBEsol relaxation, in the DFT code (128 atoms): 36 s on 32 vCPUs (AMD EPYC).", "PBEsol relaxation and search for lower states of the perfect supercell, in the DFT code (128 atoms): 69 s on 32 vCPUs (AMD EPYC).", "PBEsol relaxation and search for lower states, in the DFT code (128 atoms): 264 s on 32 vCPUs (AMD EPYC).", "PBEsol relaxations and searches for lower states under strain of the perfect supercell, in the DFT code, 3 runs (128 atoms): 167 to 805 s each on 32 vCPUs (AMD EPYC).", "PBEsol relaxations and searches for lower states under strain, in the DFT code, 3 runs (128 atoms): 538 to 1,445 s each on 32 vCPUs (AMD EPYC, Intel Xeon).", "r²SCAN relaxation and search for lower states of the perfect supercell, in the DFT code (128 atoms): 114 s on 32 vCPUs (AMD EPYC).", "r²SCAN relaxation and search for lower states, in the DFT code (128 atoms): 523 s on 32 vCPUs (AMD EPYC).", "RPBE relaxation and search for lower states of the perfect supercell, in the DFT code (128 atoms): 80 s on 32 vCPUs (AMD EPYC).", "RPBE relaxation and search for lower states, in the DFT code (128 atoms): 333 s on 32 vCPUs (AMD EPYC)."]}